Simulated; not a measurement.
{"formula": "LaCu3Fe4O12", "space_group": "Im-3", "property": "surface energy and band edges", "of": {"face": "(2 1 1)", "terminations": ["O, with LaCuFe2O2 at 0.63 Å beneath it as cut", "O, with O at 0.63 Å beneath it as cut"]}, "method": {"name": "r²SCAN+U (U = 2.5 eV on Fe) on a slab", "program": "dft"}, "notes": ["The cut isn't flat, but goes round some atoms.", "The cut breaks 11.8 Fe–O (2.01 Å), 8.9 La–O (2.64 Å) and 3.0 Cu–O (1.86 Å) bonds per nm², for the two new faces together.", "The slab's two sides differ, so its energy and stress are their means, and any pair of numbers is in the order of the terminations.", "With a U, the d or f electrons at a face may have several states, and no other was sought.", "The slab is bare and stoichiometric. A learned potential (PET-OMat) chose its cut and starting positions, from which r²SCAN+U relaxed it, with its middle held.", "The remaining notes are on the crystal's structure and ground state.", "The measured crystal that matches it was made under high pressure, and may be only metastable at normal pressure.", "In our tests on oxides, the gap in r²SCAN with a U missed measured ones by 0.5 eV on average, and was about as often too wide as too narrow.", "r²SCAN+U can choose the wrong magnetic order, or give one to a crystal that really has none."], "caution": "Some of these results are doubtful; see the notes after them.", "values": {"mean_surface_energy_J_per_m2": null, "ionisation_energy_eV": null, "electron_affinity_eV": null}, "structure": {"cell": {"a": 7.425}, "sites": [["La", "2a", 0, 0, 0], ["Cu", "6b", 0, 0.5, 0.5], ["Fe", "8c", 0.25, 0.25, 0.25], ["O", "24g", 0, 0.1673, 0.313]], "relaxed_in": "r²SCAN+U (U = 2.5 eV on Fe)", "starting_structure": "a measured one from the Crystallography Open Database", "slab": {"atoms": 240, "thickness_A": 18.2, "surface_cell": {"a": 10.5, "b": 12.86, "gamma": 90.0}}}, "ground_state": {"method": "r²SCAN+U", "program": "dft", "energy_above_hull_meV_per_atom": 0, "magnetic_order": "antiferromagnetic"}, "notes_on_the_results": {"notes": ["The slab, or the cell that it's set against, may not have kept the crystal's state of spins and orbitals, since the slab has under a quarter of that cell's gap. So its figures are unreliable, and none is given as a value."], "on_the_method": {"known_error": "None applies, since it gives no value."}}, "run_times": {"this_property": ["The learned potential PET-OMat, first guess at the structure, which DFT may not use (40 atoms): 10 s on 4 vCPUs (AMD EPYC).", "The learned potential PET-OMat, screening and relaxations of candidate slabs, 5 runs: from 10 s (at most 96 atoms) to 4.6 min (at most 96 atoms, 1 face) on 16 vCPUs (AMD EPYC), summing to 15 min.", "r²SCAN+U single point, 15 runs (spin-polarised): from 38 s (40 atoms, 80 k-points) to 29 min (120 atoms, 64 k-points, cell with vacuum) on 16 vCPUs, summing to 1.7 h.", "r²SCAN+U single point, 3 runs (40 atoms, spin-polarised): from 61 s (36 k-points) to 85 s (32 k-points) on 4 vCPUs (AMD EPYC), summing to 3.5 min.", "r²SCAN+U single point, 4 runs (30 k-points, spin-polarised, cell with vacuum): from 17 min (160 atoms) to 74 min (240 atoms) on 32 vCPUs, summing to 2.6 h.", "r²SCAN+U relaxation in a fixed cell, 7 runs (spin-polarised, cell with vacuum): from 2.1 min (80 atoms, 9 k-points, 7 steps) to 24 min (160 atoms, 4 k-points, 15 steps) on 16 vCPUs (AMD EPYC), summing to 61 min.", "r²SCAN+U relaxation in a fixed cell, 4 runs (12 k-points, spin-polarised, cell with vacuum): from 8.0 min (160 atoms, 7 steps) to 38 min (240 atoms, 8 steps) on 32 vCPUs, summing to 1.7 h.", "r²SCAN+U single point with band energies, 2 runs (120 atoms, spin-polarised, cell with vacuum): 9.4 min (16 k-points, bands at 20 k-points) and 16 min (48 k-points, bands at 14 k-points) on 16 vCPUs (AMD EPYC).", "r²SCAN+U single point with band energies (40 atoms, 3×3×3 k-mesh, bands at 1 k-point, spin-polarised): 30 s on 4 vCPUs (AMD EPYC).", "r²SCAN+U single point with band energies, 2 runs (240 atoms, 30 k-points, bands at 14 k-points, spin-polarised, cell with vacuum): 52 to 69 min each on 32 vCPUs (Intel Xeon).", "HSE06 single point with band energies (40 atoms, 3×3×3 k-mesh, bands at 2 k-points, spin-polarised): 44 s on 32 vCPUs (AMD EPYC).", "HSE06 single point, 2 runs (80 atoms, spin-polarised, cell with vacuum): 16 min (6 k-points) and 20 min (9 k-points) on 16 vCPUs (AMD EPYC).", "Together these used 266 vCPU-hours.", "These runs were for 5 cuts of its faces together."]}}